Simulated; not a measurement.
{"material": "amorphous SiO₂/largely crystalline HfO₂ with an oxide layer of 50% Ba and 50% Li", "family": "dipole layers between amorphous silica and largely crystalline hafnia", "design": {"dopant": "Li", "codopant": "Ba", "share": 50}, "added_cations_1e14_per_cm2": {"Ba": 3.63, "Li": 3.63}, "method": "Learned potentials made this structure. NEP89 quenched the two films, and PET-MAD relaxed them, and then, with every mass set to 25 u, melted the middle of the stack at 5000 K, held it at 3200 K for 4.5 ps, cooled it to 1400 K in 9 ps and then to 100 K, and relaxed it. r²SCAN at 500 eV (PAW, Γ point, dipole correction) then relaxed it for up to 12 steps, towards 0.12 eV/Å. Atoms tagged 0 stayed where the potentials put them, and those tagged 2 moved as one body. The undoped stacks' and crystalline oxides' values were calculated beforehand in the DFT code, with the same PAW files. A threshold shift is the vacuum step of a blank, which is the same stack with a layer of HfO₂, less this stack's.", "check_against_measurements": "This method missed its check: for six elements, differences between mean shifts were 0.32 V off, where 0.25 was allowed and predicting no change gives 0.44. That supports a large change's direction, and not its size. The other quantities are unchecked. No measured shift was compared for Ba. No measured shift was compared for Li.", "limits": "There is no silicon channel, gate metal or fixed charge, and the layer was put at the interface by hand. The potentials have no explicit long-range electrostatics. PET-MAD's energies favour large dipoles more than r²SCAN's do, so it probably exaggerates differences between layers. The slab's free faces can set its gap. The melt's height is fixed by an assumed volume for each oxide, which the added thickness mostly repeats.", "note": "This is one small glass. Its step scatters from glass to glass by 0.6 to 1.2 V, depending on the layer, so only the mean of many is a prediction. A state's shares are as the DFT code divides it among the atoms, and another division would give other shares.", "zero_of_the_shifts": "The blank only adds HfO₂ to HfO₂, which should shift nothing, yet its vacuum step lies 0.26 ± 0.05 V from that of the stack with no layer, for an unknown cause. So the zero of these shifts is unsure by about that much, and those from the blank were mostly more negative than the measured ones.", "threshold_shift_of_all_cells_V": {"mean": -1.158, "standard_error": 0.077, "cells": 126, "mean_from_the_stack_with_no_layer": -0.893}, "r2SCAN": {"vacuum_step_hafnia_less_silica_eV": 0.781, "slab_gap_eV": 1.866, "highest_filled_state_shares": {"O": 0.95, "Si": 0.0, "Hf": 0.05, "Ba": 0.01, "Li": 0.0}, "lowest_empty_state_shares": {"O": 0.49, "Si": 0.46, "Hf": 0.0, "Ba": 0.01, "Li": 0.04}, "threshold_shift_V": -2.37, "largest_force_left_eV_per_angstrom": 0.082, "dopants": {"Ba": {"effective_coordination_number": 5.67, "oxygen_bond_angstrom": 2.725, "share_of_its_oxygens_on_Si": 0.57, "share_of_its_oxygens_on_Hf": 0.52}, "Li": {"effective_coordination_number": 2.71, "oxygen_bond_angstrom": 1.934, "share_of_its_oxygens_on_Si": 0.45, "share_of_its_oxygens_on_Hf": 0.55}}, "Si_O_Si_bridges": 42, "oxygens_on_one_Si": 11, "O_O_bonds": 0}, "structure_from_the_learned_potentials": {"cell_angstrom": [10.5, 10.5, 28.0], "elements": "O Si O O Si O O O O O O O Si Si O O Si Si O O Si O O O O O O Si Si O Si Si O Si Si Si O Si O O O Si Si O O O O O Si Si O O Si Si O O O O O O Si O O O O Si O O O O Si O O O O Hf O O Hf O O O O O O O Hf O O O O O O Hf O O O O Hf O O O Hf Hf O O Hf Hf O O O O O O O O Hf O Hf O Hf Hf O Hf O Hf O Hf O Hf Hf O Hf O O Hf O Hf Hf O O Hf O Hf O Ba O O O Ba Ba Li O Li Ba Li Li O", "tags": "11101010001001110000010010011111101100010101111100010010000101001011001012222211221111222121212211221211112221111112122212222121211121212221121111111111111111", "positions_angstrom": [[7.975, 5.018, 11.73], [2.018, 7.347, 11.536], [8.967, 2.599, 12.394], [10.174, 3.996, 5.016], [4.921, 2.624, 12.084], [6.128, 1.006, 5.494], [4.843, 4.141, 11.374], [4.032, 7.667, 8.117], [0.287, 7.834, 7.332], [8.171, 8.088, 7.681], [4.285, 1.641, 10.963], [9.475, 1.37, 5.407], [5.433, 10.312, 6.388], [3.648, 3.972, 14.421], [9.718, 8.663, 9.691], [6.414, 2.085, 12.359], [9.619, 8.668, 8.081], [2.504, 10.096, 6.65], [2.319, 4.42, 5.394], [2.261, 8.677, 5.847], [0.765, 8.012, 5.787], [6.888, 6.702, 9.755], [1.303, 0.606, 6.277], [10.314, 9.224, 5.176], [8.243, 7.586, 11.742], [5.412, 8.695, 6.07], [7.575, 3.194, 5.318], [0.671, 4.317, 14.579], [3.413, 0.226, 11.349], [4.386, 5.289, 13.76], [7.249, 6.396, 11.303], [7.685, 2.135, 13.389], [10.475, 4.015, 9.44], [4.936, 7.294, 6.813], [4.46, 5.567, 12.185], [8.783, 4.181, 12.865], [6.409, 2.52, 7.62], [6.594, 1.3, 8.681], [6.242, 6.45, 7.26], [4.254, 2.707, 13.552], [8.523, 5.543, 8.24], [9.703, 8.335, 11.334], [10.264, 0.127, 6.061], [7.401, 1.249, 9.963], [0.065, 2.984, 15.224], [5.761, 6.552, 11.971], [7.718, 3.691, 14.065], [3.862, 10.416, 12.882], [9.132, 2.937, 5.724], [0.816, 5.0, 5.648], [6.099, 10.469, 7.871], [2.239, 7.848, 9.993], [6.217, 2.586, 5.995], [9.75, 4.507, 8.113], [0.378, 7.214, 11.589], [9.269, 3.171, 7.328], [0.504, 5.069, 7.246], [4.152, 6.164, 5.936], [0.719, 6.55, 5.084], [4.169, 9.585, 10.288], [3.755, 4.588, 6.167], [10.122, 4.853, 13.402], [2.544, 9.824, 8.242], [3.454, 4.271, 7.731], [1.902, 0.41, 10.997], [7.463, 6.754, 8.253], [3.968, 3.802, 15.956], [3.041, 6.015, 11.536], [3.888, 0.28, 6.247], [4.923, 3.544, 5.668], [3.299, 8.725, 9.176], [9.679, 10.195, 7.524], [3.612, 9.226, 16.031], [2.705, 2.542, 20.964], [10.479, 2.534, 21.159], [4.109, 7.784, 21.454], [2.737, 0.785, 22.915], [7.989, 0.786, 22.916], [10.244, 4.483, 17.582], [9.086, 0.536, 19.379], [10.473, 6.03, 21.163], [7.983, 4.285, 22.93], [1.34, 0.485, 14.778], [6.296, 6.254, 17.162], [6.592, 4.512, 19.07], [3.867, 3.999, 19.048], [9.356, 4.281, 21.455], [2.733, 4.282, 22.925], [0.298, 0.779, 22.974], [1.209, 8.113, 15.263], [2.696, 6.028, 20.967], [7.656, 0.842, 14.27], [7.946, 6.028, 20.969], [7.738, 6.182, 18.788], [7.956, 2.544, 20.969], [10.48, 9.529, 21.155], [6.117, 8.501, 14.78], [3.833, 6.505, 16.82], [1.447, 2.533, 22.547], [7.986, 7.782, 22.92], [1.718, 8.458, 18.194], [5.544, 7.788, 22.984], [5.475, 8.005, 16.549], [2.444, 9.44, 14.392], [2.831, 1.186, 17.006], [9.224, 4.43, 19.357], [4.109, 4.285, 21.454], [6.698, 2.536, 22.551], [5.226, 9.533, 21.162], [4.983, 9.258, 18.164], [9.046, 2.728, 17.324], [9.615, 9.666, 12.161], [1.4, 0.534, 18.967], [1.203, 3.018, 17.739], [8.768, 5.684, 17.038], [0.294, 7.782, 22.979], [5.076, 4.688, 17.533], [5.549, 0.785, 22.977], [9.361, 7.78, 21.451], [5.542, 4.285, 22.983], [10.417, 9.687, 18.779], [4.115, 0.787, 21.45], [2.734, 7.781, 22.922], [6.693, 6.034, 22.554], [5.23, 2.537, 21.162], [0.729, 1.451, 16.423], [5.222, 6.036, 21.168], [6.968, 9.539, 18.992], [2.704, 9.532, 20.966], [1.904, 6.939, 16.764], [3.101, 9.97, 18.086], [0.81, 5.397, 15.753], [1.446, 9.529, 22.547], [2.509, 8.225, 12.743], [7.956, 9.532, 20.967], [2.676, 2.36, 18.878], [0.292, 4.28, 22.981], [9.366, 0.781, 21.449], [6.696, 9.533, 22.549], [6.602, 1.02, 18.565], [9.365, 7.923, 19.3], [1.442, 6.029, 22.551], [6.556, 7.649, 19.456], [7.63, 2.704, 18.703], [6.386, 3.253, 16.966], [10.221, 1.306, 10.428], [2.116, 4.066, 13.909], [7.344, 8.972, 17.144], [10.171, 10.316, 16.906], [9.026, 8.879, 15.136], [6.323, 9.536, 12.568], [7.864, 4.022, 16.063], [1.103, 5.824, 18.197], [1.294, 6.535, 19.749], [5.556, 1.073, 16.131], [1.741, 4.45, 8.606], [4.466, 4.186, 9.233], [3.96, 0.863, 19.36]]}, "structure_after_r2SCAN": {"cell_angstrom": [10.5, 10.5, 28.0], "elements": "O Si O O Si O O O O O O O Si Si O O Si Si O O Si O O O O O O Si Si O Si Si O Si Si Si O Si O O O Si Si O O O O O Si Si O O Si Si O O O O O O Si O O O O Si O O O O Si O O O O Hf O O Hf O O O O O O O Hf O O O O O O Hf O O O O Hf O O O Hf Hf O O Hf Hf O O O O O O O O Hf O Hf O Hf Hf O Hf O Hf O Hf O Hf Hf O Hf O O Hf O Hf Hf O O Hf O Hf O Ba O O O Ba Ba Li O Li Ba Li Li O", "tags": "11101010001001110000010010011111101100010101111100010010000101001011001012222211221111222121212211221211112221111112122212222121211121212221121111111111111111", "positions_angstrom": [[7.86, 5.09, 11.513], [2.038, 7.429, 11.477], [8.88, 2.74, 12.246], [10.174, 3.996, 5.016], [4.839, 2.758, 12.016], [6.128, 1.006, 5.494], [4.826, 4.266, 11.295], [4.032, 7.667, 8.117], [0.287, 7.834, 7.332], [8.171, 8.088, 7.681], [4.25, 1.829, 10.794], [9.475, 1.37, 5.407], [5.433, 10.312, 6.388], [3.477, 4.211, 14.25], [9.714, 8.655, 9.681], [6.312, 2.203, 12.307], [9.619, 8.668, 8.081], [2.504, 10.096, 6.65], [2.319, 4.42, 5.394], [2.261, 8.677, 5.847], [0.765, 8.012, 5.787], [6.882, 6.883, 9.722], [1.303, 0.606, 6.277], [10.314, 9.224, 5.176], [8.26, 7.646, 11.764], [5.412, 8.695, 6.07], [7.575, 3.194, 5.318], [0.575, 4.6, 14.286], [3.444, 0.356, 11.191], [4.364, 5.456, 13.651], [7.213, 6.533, 11.253], [7.632, 2.295, 13.284], [10.473, 4.047, 9.446], [4.936, 7.294, 6.813], [4.447, 5.702, 12.075], [8.693, 4.324, 12.676], [6.409, 2.52, 7.62], [6.594, 1.3, 8.681], [6.242, 6.45, 7.26], [4.104, 2.896, 13.451], [8.523, 5.543, 8.24], [9.712, 8.391, 11.328], [10.264, 0.127, 6.061], [7.416, 1.219, 9.952], [0.007, 3.2, 14.802], [5.727, 6.709, 11.895], [7.626, 3.879, 13.883], [3.896, 10.634, 12.724], [9.132, 2.937, 5.724], [0.816, 5.0, 5.648], [6.099, 10.469, 7.871], [2.215, 7.921, 9.935], [6.217, 2.586, 5.995], [9.75, 4.507, 8.113], [0.408, 7.307, 11.596], [9.269, 3.171, 7.328], [0.504, 5.069, 7.246], [4.152, 6.164, 5.936], [0.719, 6.55, 5.084], [4.221, 9.662, 10.206], [3.755, 4.588, 6.167], [9.986, 5.118, 13.141], [2.544, 9.824, 8.242], [3.454, 4.271, 7.731], [1.941, 0.473, 10.806], [7.463, 6.754, 8.253], [3.595, 4.158, 15.814], [3.025, 6.088, 11.409], [3.888, 0.28, 6.247], [4.923, 3.544, 5.668], [3.326, 8.753, 9.159], [9.679, 10.195, 7.524], [3.418, 9.503, 15.885], [2.477, 3.069, 20.601], [10.251, 3.06, 20.796], [3.881, 8.31, 21.091], [2.509, 1.312, 22.552], [7.76, 1.312, 22.552], [10.059, 4.919, 17.252], [8.885, 1.052, 18.986], [10.245, 6.557, 20.8], [7.755, 4.811, 22.567], [1.379, 0.758, 14.384], [6.256, 6.54, 16.663], [6.388, 5.001, 18.739], [3.655, 4.488, 18.759], [9.128, 4.807, 21.092], [2.505, 4.809, 22.562], [0.07, 1.305, 22.611], [1.092, 8.382, 15.003], [2.468, 6.554, 20.604], [7.647, 0.995, 14.14], [7.718, 6.555, 20.606], [7.597, 6.662, 18.403], [7.727, 3.071, 20.606], [10.251, 10.055, 20.792], [5.865, 8.77, 14.628], [3.722, 6.908, 16.724], [1.218, 3.06, 22.184], [7.757, 8.308, 22.557], [1.508, 8.82, 17.977], [5.316, 8.315, 22.621], [5.364, 8.361, 16.463], [2.411, 9.647, 14.183], [2.701, 1.551, 16.678], [9.006, 4.926, 18.997], [3.881, 4.811, 21.091], [6.469, 3.063, 22.188], [4.997, 10.06, 20.799], [4.804, 9.827, 17.917], [8.667, 3.432, 16.886], [9.635, 9.754, 12.098], [1.198, 0.976, 18.605], [0.918, 3.344, 17.362], [8.812, 6.424, 16.741], [0.066, 8.308, 22.616], [4.883, 5.118, 17.258], [5.321, 1.311, 22.614], [9.133, 8.306, 21.088], [5.314, 4.811, 22.62], [10.197, 10.181, 18.433], [3.886, 1.313, 21.087], [2.505, 8.308, 22.559], [6.465, 6.56, 22.191], [5.002, 3.064, 20.798], [0.72, 1.728, 16.003], [4.994, 6.563, 20.805], [6.787, 10.068, 18.683], [2.475, 10.058, 20.603], [1.787, 7.294, 16.571], [2.894, 10.388, 17.875], [0.706, 5.676, 15.464], [1.217, 10.055, 22.184], [2.636, 8.331, 12.612], [7.727, 10.058, 20.604], [2.47, 2.869, 18.507], [0.063, 4.807, 22.618], [9.138, 1.307, 21.086], [6.467, 10.06, 22.186], [6.382, 1.5, 18.307], [9.077, 8.449, 18.941], [1.213, 6.555, 22.188], [6.249, 8.076, 18.804], [7.387, 3.21, 18.365], [6.07, 3.623, 16.668], [10.216, 1.362, 10.463], [2.013, 4.39, 13.574], [7.17, 9.571, 16.819], [10.067, 10.687, 16.517], [8.91, 8.899, 15.05], [6.321, 9.692, 12.472], [7.489, 4.557, 15.781], [1.023, 6.13, 17.949], [1.082, 7.127, 19.375], [5.422, 1.342, 15.874], [1.745, 4.572, 8.652], [4.296, 3.867, 9.31], [3.724, 1.394, 19.029]]}, "run_times": ["melt and quench of 2 cells with the learned potential PET-MAD, 64 runs (158 atoms): 1,966 to 4,964 s each on 4 vCPUs (AMD EPYC, Intel Xeon).", "r²SCAN relaxation, 126 runs (158 atoms): 101 to 1,729 s each on 16 vCPUs (AMD EPYC, Intel Xeon).", "HSE06 single point, 4 runs (158 atoms): 410 to 620 s each on 16 vCPUs (AMD EPYC)."]}